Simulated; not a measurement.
{"formula": "Ca2Rh3Al", "space_group": "R-3m", "property": "electric field gradients and quadrupole couplings", "method": {"name": "r²SCAN", "program": "dft", "known_error": "In our tests on 74 crystals, 83 quadrupole couplings of various elements lay typically 10% from the measured ones, and within 25% four times in five, though small ones can be far off."}, "notes": ["The gradients are for atoms at rest. Vzz is the tensor's principal value of largest size. A coupling is the size of eQVzz/h, for the isotope's tabulated quadrupole moment Q (Stone, IAEA, INDC(NDS)-0833, 2021)."], "caution": "Some of these results are doubtful; see the notes after them.", "structure": {"cell": {"a": 5.555, "c": 11.951}, "sites": [["Ca", "6c", 0, 0, 0.3727], ["Rh", "9d", 0.5, 0, 0.5], ["Al", "3a", 0, 0, 0]], "relaxed_in": "r²SCAN", "starting_structure": "a calculated one from the Alexandria database"}, "values": {"sites": {"Ca": {"Vzz_1e21_V_per_m2": 0.53, "asymmetry": 0.0, "isotope": "43Ca", "quadrupole_coupling_size_MHz": 0.527, "highest_NQR_line_MHz": 0.113}, "Rh": {"Vzz_1e21_V_per_m2": -8.9, "asymmetry": 0.44}, "Al": {"Vzz_1e21_V_per_m2": -2.76, "asymmetry": 0.0, "Vzz_axis": "along c", "isotope": "27Al", "quadrupole_coupling_size_MHz": 9.78, "highest_NQR_line_MHz": 2.93}}}, "ground_state": {"method": "r²SCAN", "program": "dft", "energy_above_hull_meV_per_atom": 3, "magnetic_order": "none"}, "notes_on_the_results": {"notes": ["By Löwdin's projections, Al's p orbital along the axis of Vzz holds 0.82 electrons, and the two across it 0.73 each on average. These counts move charge from anions to cations, so they compare only between sites with like neighbours, and to about 0.03 electron. In our tests an imbalance of under 0.2 electron followed the gradient poorly.", "At Ca and Rh, a coarser mesh of k-points may change the gradient by up to a quarter, or by 0.04 × 10²¹ V/m² where it is small."]}, "run_times": {"this_property": ["r²SCAN single point with electric field gradients (6 atoms, 16×16×16 k-mesh): 10 s on 16 vCPUs (AMD EPYC).", "r²SCAN single point with electric field gradients (6 atoms, 13×13×13 k-mesh): 16 s on 4 vCPUs (AMD EPYC).", "r²SCAN single point (6 atoms, 10×10×10 k-mesh): 15 s on 4 vCPUs (AMD EPYC).", "Together these used 4.7 vCPU-minutes."]}}